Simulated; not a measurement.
{"formula": "YPd3B", "space_group": "P4mm", "property": "electric field gradients and quadrupole couplings", "method": {"name": "r²SCAN", "program": "our DFT code", "known_error": "In our tests on 74 crystals, 83 quadrupole couplings of various elements lay typically 10% from the measured ones, and within 25% four times in five, though small ones can be far off."}, "notes": ["The gradients are for atoms at rest. Vzz is the tensor's principal value of largest size. A coupling is the size of eQVzz/h, for the isotope's tabulated quadrupole moment Q (Stone, IAEA, INDC(NDS)-0833, 2021). A site's number counts its element's sites in the structure's order."], "caution": "Some of these results are doubtful; see the notes after them.", "structure": {"cell": {"a": 3.985, "c": 4.909}, "sites": [["Y", "1a", 0, 0, 0], ["Pd", "1b", 0.5, 0.5, 0.1082], ["Pd", "2c", 0.5, 0, 0.5075], ["B", "1b", 0.5, 0.5, 0.6834]], "relaxed_in": "r²SCAN", "starting_structure": "a calculated one from the Open Quantum Materials Database"}, "values": {"sites": {"Y": {"Vzz_1e21_V_per_m2": -0.13, "asymmetry": 0.0}, "Pd1": {"Vzz_1e21_V_per_m2": -15.7, "asymmetry": 0.0, "isotope": "105Pd", "quadrupole_coupling_size_MHz": 251, "highest_NQR_line_MHz": 75.3}, "Pd2": {"Vzz_1e21_V_per_m2": 5.94, "asymmetry": 0.83, "isotope": "105Pd", "quadrupole_coupling_size_MHz": 94.7, "highest_NQR_line_MHz": 25.8}, "B": {"Vzz_1e21_V_per_m2": -0.7, "asymmetry": 0.0, "Vzz_axis": "along c (towards a neighbouring Pd)", "isotope": "11B", "quadrupole_coupling_size_MHz": 0.686, "highest_NQR_line_MHz": 0.343}}}, "ground_state": {"method": "r²SCAN", "program": "our DFT code", "energy_above_hull_meV_per_atom": 67, "magnetic_order": "none"}, "notes_on_the_results": {"notes": ["By Löwdin's projections, B's p orbital along the axis of Vzz holds 0.98 electrons, and the two across it 0.82 each on average. These counts move charge from anions to cations, so they compare only between sites with like neighbours, and to about 0.03 electron. In our tests an imbalance of under 0.2 electron followed the gradient poorly.", "The gradient at Pd1 and Pd2 is what is left of large parts that cancel. In our repeats of gradients over 0.3 × 10²¹ V/m² that passed our other checks, our DFT code's and VASP's sizes differed by over a quarter at 3 of 36 sites of Pd and 12 of 55 of Pt.", "At Y, Pd1 and Pd2, a coarser mesh of k-points may change the gradient by up to a quarter, or by 0.04 × 10²¹ V/m² where it is small.", "Where the asymmetry is near 1, Vzz's sign and axis say little."]}, "run_times": {"this_property": ["Our DFT code, r²SCAN single point with electric field gradients, 2 runs (5 atoms): 31 s (4,950 k-points) and 36 s (2,366 k-points) on 4 vCPUs.", "Our DFT code, r²SCAN single point (5 atoms, 1,134 k-points): 26 s on 4 vCPUs (Intel Xeon).", "Together these used 6.2 vCPU-minutes."]}}